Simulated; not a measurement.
{"formula": "RbMnF3", "space_group": "Pm-3m", "property": "the electronic permittivity and Born charges in a chosen functional, on the same structure", "method": {"name": "the electrons' response, starting from the crystal as relaxed in r²SCAN+U (U = 1.7 eV on Mn)", "program": "our DFT code", "settings": {"functional": "pbesol"}, "run_in": "PBEsol", "as_run": ["Our DFT code calculated the response to a field by perturbation theory in PBEsol, on the structure from r²SCAN+U, in its magnetic order."], "by_quantity": ["birefringence: PBEsol, on the structure from r²SCAN+U, of the electrons alone, at long wavelengths; in size", "electronic permittivity: PBEsol, on the structure from r²SCAN+U", "refractive index: PBEsol, on the structure from r²SCAN+U, of the electrons alone, at long wavelengths"], "in_general": "Perturbation theory in the chosen functional, with no U, gives the electrons' response to a uniform field, with local fields and exchange and correlation. The structure and magnetic order stay the ground state's, so a difference between functionals is the electrons' alone. Against about 20 crystals' measurements, the mean permittivity in PBEsol was typically 10% high, in r²SCAN 4% high and in HSE06 2% off, more at narrow gaps. Our DFT code, or in a repeat VASP, gives the permittivity and the Born charges, and our own scripts impose the crystal's symmetry and the charges' sum rule, and take square roots for the indices."}, "structure": {"cell": {"a": 4.244}, "sites": [["Rb", "1a", 0, 0, 0], ["Mn", "1b", 0.5, 0.5, 0.5], ["F", "3c", 0, 0.5, 0.5]], "relaxed_in": "r²SCAN+U (U = 1.7 eV on Mn)", "starting_structure": "a calculated one from the Materials Project"}, "values": {"electronic_permittivity_in_PBEsol": 2.76, "refractive_index_in_PBEsol": 1.661, "birefringence_in_PBEsol": 0}, "notes_on_the_results": {"notes": ["Our DFT code calculated the response to a field by perturbation theory in PBEsol, on the structure from r²SCAN+U, in its magnetic order.", "Electronic permittivity ε∞, with the ions held: 2.76. Well below the gap and above the vibrations, the mean gives a refractive index of 1.661.", "Born charges in e, as means over directions: Rb +1.26, Mn +2.48, F −1.25 (principal values −1.91, −0.91 and −0.91)."]}, "run_times": {"this_calculation": ["Our DFT code, PBEsol single point (10 atoms, 4×4×4 k-mesh, spin-polarised): 3 s on 4 vCPUs (AMD EPYC).", "Our DFT code, PBEsol DFPT permittivity and Born charges with their ground state (10 atoms, 4×4×4 k-mesh, 4×4×4 k-mesh for the field's response in a reduced basis, spin-polarised): 49 s on 4 vCPUs (AMD EPYC).", "Together these used 3.5 vCPU-minutes."]}}